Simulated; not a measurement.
{"formula": "LaCrSi", "space_group": "Pnma", "property": "altermagnetism and spin splitting", "method": {"name": "r²SCAN", "program": "dft", "known_error": "Its classing of a given order agreed with a second analysis for all 137 antiferromagnets in our tests, so it is as sure as the calculated order and structure."}, "notes": ["In the calculated order, spins are opposed in all of the Cr–Cr pairs at 3.41 Å and in none at 4.49 Å. The real crystal's pattern can be another.", "The remaining notes are on the crystal's structure and ground state.", "r²SCAN puts the magnetic metals Cr, Fe and Co too low in energy beside many of their compounds, so one that has been made can seem unstable, most of all where that element is among its competing phases.", "r²SCAN can choose the wrong magnetic order, or give one to a crystal that really has none."], "caution": "The crystal's structure or ground state is in some doubt; see the notes after the results.", "values": {"is_altermagnet": false, "largest_spin_moment_within_a_sphere_μB": 3.51, "best_other_order_less_best_altermagnet_meV_per_magnetic_atom": -208}, "structure": {"cell": {"a": 7.505, "b": 4.491, "c": 7.83}, "sites": [["La", "4c", 0.002, 0.25, 0.1937], ["Cr", "4c", 0.1538, 0.25, 0.5711], ["Si", "4c", 0.2991, 0.25, 0.8977]], "relaxed_in": "r²SCAN", "starting_structure": "a guess, made by putting other elements into a known structure and scaling its cell"}, "ground_state": {"method": "r²SCAN", "program": "dft", "energy_above_hull_meV_per_atom": 44, "magnetic_order": "antiferromagnetic"}, "notes_on_the_results": {"notes": ["It isn't an altermagnet, since an inversion takes one spin's atoms to the other's, which makes the two spins' bands the same at every k-point. Of the orders that were searched, the best altermagnet lies 208 meV per Cr higher. That compares the best order of each sort on the structure and k-points of the search's rougher runs, and so leaves out what each gains by relaxing.", "The remaining notes are on the crystal's structure and ground state.", "Another structure of this formula, one built by analogy with a form of LaMnSi, in space group P4/nmm, lies 29 meV per atom below the crystal.", "Calculated moments can open a gap as narrow as this crystal's in one that is really a metal, as r²SCAN's do in TaSe₂, though a real gap may also be wider."]}}